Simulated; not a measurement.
{"series": "Crystals of M(C12H24N3)2Cl2 (C12H24N3 is CC(C)N=C([N-]C(C)C)N1CCCCC1)", "what_changes": "the metal M, or the crystal's form", "about": "These values are gathered from the members' own records, and the series may have further members that aren't given here. A pair of members is compared in the methods that have both. The methods disagree on it if two put it in opposite orders, each by more than any stated margin, and it's otherwise too close to tell if one is within that margin. Signs are counted likewise. A percentage is null where the mean size is within the margin. Agreement between methods doesn't show that they're right.", "quantities": [{"quantity": "the static energy of sublimation, in kJ/mol", "methods_and_checks": ["Plane-wave PAW DFT in VASP 6.6.1, at 520 eV, without spin–orbit coupling. rev-vdW-DF2 relaxed the crystal, with its cell and in its starting symmetry unless a mode at Γ proved clearly unstable, and the free molecule. r²SCAN-D4, r²SCAN+rVV10 and, in all but the dearest crystals, PBE0-D4 are single points on those structures. The compound is taken to stay this crystal and to evaporate whole: melting, other crystal forms, the loss of a ligand and decomposition weren't calculated, so a value doesn't show that it can be sublimed. In a check against measurements, rev-vdW-DF2 met our marks for enthalpies and temperatures, but missed our mark for changes between like compounds. They're mostly halides, carbonyls, cyclopentadienyls and β-diketonates, with no amide or alkoxide. Some vibrations, single points and gases' shapes were redone after its first scores. On 69 measured crystals the enthalpy's mean error was 13% in rev-vdW-DF2, 13% in r²SCAN-D4, 19% in r²SCAN+rVV10 and 11% in PBE0-D4, with biases of +8%, +3%, +17% and +3%. Part of that is the measurements', as two of one compound differ by 13% on average, in the 39 that have several. In rev-vdW-DF2 the change between 92 like pairs was off by 14 kJ/mol (81% of its mean size), with the right sign in 40 of the 53 changes of 10 kJ/mol or more. On 29, the kelvins at which a measured pressure is reached were off by 8%, 12%, 8% and 12%, in that order of methods, and the pressures by a mean 1.0, 1.6, 1.0 and 1.7 powers of ten. For the 16 metal-organics, hypothetical packings included, log10 of the calculated pressure over the measured one averaged +1.2, +1.9, +0.1 and +2.4, and 9 M(acac)3's entropies of sublimation were 12 to 20% too high, which r²SCAN+rVV10's high enthalpies offset. Hypothetical packings were off by 24% in 25 enthalpies and 15% in 6 temperatures, in rev-vdW-DF2. The worst temperature, ZrBr4's, was off by -44%."], "members": [{"member": "Ti(C12H24N3)2Cl2 in P-1, COD 2228746", "rev-vdW-DF2": 178.7, "r²SCAN-D4": 155.5, "r²SCAN+rVV10": 184.6, "PBE0-D4": 144.6}, {"member": "Zr(C12H24N3)2Cl2 in P-1, hypothetical, packed as its analogue in COD 2228746", "rev-vdW-DF2": 183.1, "r²SCAN-D4": 158.5, "r²SCAN+rVV10": 188.2, "PBE0-D4": 150.3}, {"member": "Hf(C12H24N3)2Cl2 in P-1, hypothetical, packed as its analogue in COD 2228746", "rev-vdW-DF2": 180.0, "r²SCAN-D4": 155.8, "r²SCAN+rVV10": 186.0, "PBE0-D4": 146.8}], "agreement": {"margin": 2.0, "all methods": {"on_each_member's_sign": {"agree": 3, "disagree": 0}, "on_each_pair's_order": {"agree": 2, "disagree": 0, "too_close_to_tell": 1}}, "r²SCAN-D4 against rev-vdW-DF2": {"on_each_member's_sign": {"agree": 3, "disagree": 0}, "on_each_pair's_order": {"agree": 2, "disagree": 0, "too_close_to_tell": 1}, "mean_difference": -24.0, "mean_absolute_difference_as_percent_of_the_mean_size": 13.3, "mean_absolute_difference_in_changes_between_members_as_percent_of_their_mean_size": 31.8}, "r²SCAN+rVV10 against rev-vdW-DF2": {"on_each_member's_sign": {"agree": 3, "disagree": 0}, "on_each_pair's_order": {"agree": 2, "disagree": 0, "too_close_to_tell": 1}, "mean_difference": 5.67, "mean_absolute_difference_as_percent_of_the_mean_size": 3.1, "mean_absolute_difference_in_changes_between_members_as_percent_of_their_mean_size": 20.5}, "PBE0-D4 against rev-vdW-DF2": {"on_each_member's_sign": {"agree": 3, "disagree": 0}, "on_each_pair's_order": {"agree": 2, "disagree": 0, "too_close_to_tell": 1}, "mean_difference": -33.4, "mean_absolute_difference_as_percent_of_the_mean_size": 18.5, "mean_absolute_difference_in_changes_between_members_as_percent_of_their_mean_size": 29.5}}}]}